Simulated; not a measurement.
{"series": "Crystals of La with 1 ligand bound by 2 N, 2 ligands bound by 5 C", "what_changes": "the ligands, or the crystal's form", "about": "These values are gathered from the members' own records, and the series may have further members that aren't given here. A pair of members is compared in the methods that have both. The methods disagree on it if two put it in opposite orders, each by more than any stated margin, and it's otherwise too close to tell if one is within that margin. Signs are counted likewise. A percentage is null where the mean size is within the margin. Agreement between methods doesn't show that they're right.", "quantities": [{"quantity": "the static energy of sublimation, in kJ/mol", "methods_and_checks": ["Plane-wave PAW DFT in VASP 6.6.1, at 520 eV, without spin–orbit coupling. rev-vdW-DF2 relaxed the crystal, with its cell and in its starting symmetry unless a mode at Γ proved clearly unstable, and the free molecule. r²SCAN-D4, r²SCAN+rVV10 and, in all but the dearest crystals, PBE0-D4 are single points on those structures. The compound is taken to stay this crystal and to evaporate whole: melting, other crystal forms, the loss of a ligand and decomposition weren't calculated, so a value doesn't show that it can be sublimed. In a check against measurements, rev-vdW-DF2 met our marks for enthalpies and temperatures, but missed our mark for changes between like compounds. They're mostly halides, carbonyls, cyclopentadienyls and β-diketonates, with no amide or alkoxide. Some vibrations, single points and gases' shapes were redone after its first scores. On 69 measured crystals the enthalpy's mean error was 13% in rev-vdW-DF2, 13% in r²SCAN-D4, 19% in r²SCAN+rVV10 and 11% in PBE0-D4, with biases of +8%, +3%, +17% and +3%. Part of that is the measurements', as two of one compound differ by 13% on average, in the 39 that have several. In rev-vdW-DF2 the change between 92 like pairs was off by 14 kJ/mol (81% of its mean size), with the right sign in 40 of the 53 changes of 10 kJ/mol or more. On 29, the kelvins at which a measured pressure is reached were off by 8%, 12%, 8% and 12%, in that order of methods, and the pressures by a mean 1.0, 1.6, 1.0 and 1.7 powers of ten. For the 16 metal-organics, hypothetical packings included, log10 of the calculated pressure over the measured one averaged +1.2, +1.9, +0.1 and +2.4, and 9 M(acac)3's entropies of sublimation were 12 to 20% too high, which r²SCAN+rVV10's high enthalpies offset. Hypothetical packings were off by 24% in 25 enthalpies and 15% in 6 temperatures, in rev-vdW-DF2. The worst temperature, ZrBr4's, was off by -44%."], "members": [{"member": "La(C13H28N3)(C5H5)2 (C13H28N3 is CC(C)N=C([N-]C(C)C)N(C(C)C)C(C)C; C5H5 is c1cc[cH-]c1) in P2_1/c, hypothetical, packed as its analogue in COD 4063067", "rev-vdW-DF2": 143.8, "r²SCAN-D4": 125.1, "r²SCAN+rVV10": 147.9, "PBE0-D4": 121.1}, {"member": "La(C9H19N2)(C5Me5)2 (C9H19N2 is CCC(=NC(C)C)[N-]C(C)C; C5Me5 is Cc1c(C)c(C)[c-](C)c1C) in P2_1/c, hypothetical, packed as its analogue in COD 4129587", "rev-vdW-DF2": 151.7, "r²SCAN-D4": 130.8, "r²SCAN+rVV10": 155.8, "PBE0-D4": 122.2}], "agreement": {"margin": 2.0, "all methods": {"on_each_member's_sign": {"agree": 2, "disagree": 0}, "on_each_pair's_order": {"agree": 0, "disagree": 0, "too_close_to_tell": 1}}, "r²SCAN-D4 against rev-vdW-DF2": {"on_each_member's_sign": {"agree": 2, "disagree": 0}, "on_each_pair's_order": {"agree": 1, "disagree": 0}, "mean_difference": -19.8, "mean_absolute_difference_as_percent_of_the_mean_size": 13.4, "mean_absolute_difference_in_changes_between_members_as_percent_of_their_mean_size": 27.8}, "r²SCAN+rVV10 against rev-vdW-DF2": {"on_each_member's_sign": {"agree": 2, "disagree": 0}, "on_each_pair's_order": {"agree": 1, "disagree": 0}, "mean_difference": 4.1, "mean_absolute_difference_as_percent_of_the_mean_size": 2.8, "mean_absolute_difference_in_changes_between_members_as_percent_of_their_mean_size": 0.0}, "PBE0-D4 against rev-vdW-DF2": {"on_each_member's_sign": {"agree": 2, "disagree": 0}, "on_each_pair's_order": {"agree": 0, "disagree": 0, "too_close_to_tell": 1}, "mean_difference": -26.1, "mean_absolute_difference_as_percent_of_the_mean_size": 17.7, "mean_absolute_difference_in_changes_between_members_as_percent_of_their_mean_size": 86.1}}}]}